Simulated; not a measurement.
{"formula": "Ru2FeSi", "space_group": "Fm-3m", "property": "magnetocrystalline anisotropy and orbital moments", "method": {"name": "r²SCAN with spin–orbit coupling, by second variation with a local stand-in for r²SCAN's exchange–correlation kernel in the spins' response", "program": "dft", "known_error": "We haven't tested its orbital moments against measurements."}, "notes": ["Orbital moments are means over a site's atoms, within atomic spheres, in second variation, and positive where parallel to the atom's spin.", "The finest k-mesh has 729 points, with 41 empty bands and a smearing of 0.1 eV.", "The remaining notes are on the crystal's structure and ground state.", "r²SCAN can give a metal moments that are too large, or that the real one lacks, and can choose the wrong order."], "structure": {"cell": {"a": 5.872}, "sites": [["Ru", "8c", 0.25, 0.25, 0.25], ["Fe", "4a", 0, 0, 0], ["Si", "4b", 0.5, 0.5, 0.5]], "relaxed_in": "r²SCAN", "starting_structure": "a calculated one from the Materials Project"}, "values": {"anisotropy_constant_MJ_per_m3": null, "spin_magnetisation_T": 0.94, "orbital_moments_μB": {"spins along a": {"Fe": 0.05}}}, "ground_state": {"method": "r²SCAN", "program": "dft", "energy_above_hull_meV_per_atom": 0, "magnetic_order": "ferromagnetic"}, "notes_on_the_results": {"notes": ["Spin–orbit coupling is added to the collinear state by second variation. In r²SCAN the spin moments within atomic spheres are Ru 0.44, Fe 3.21 μB.", "The crystal and its order are cubic, so to second order in the coupling no direction is favoured. The fourth-order constant that is left isn't calculated. In a metal it is usually some hundredths of a MJ/m³, but can be much more where an atom has a large orbital moment."]}, "run_times": {"this_property": ["r²SCAN single point with force-theorem magnetic anisotropy (4 atoms, 9×9×9 k-mesh, spin-polarised): 13 s on 4 vCPUs (Intel Xeon)."]}}